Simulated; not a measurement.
{"formula": "Ba3Sr2Ag", "space_group": "Immm", "property": "Bader charges", "method": {"name": "r²SCAN, with Bader's analysis of the density", "program": "our DFT code", "known_error": "In our tests on over 100 crystals, our DFT code's and VASP's mean charges of an element differed by 0.01 e in the median, and by about 0.3 e at most, in perchlorates, where our DFT code's match a calculation with all the electrons."}, "notes": ["Sites are numbered by element in the order of the structure's list, and are given only where an element's atoms differ by 0.05 e or more.", "A Bader charge is not an oxidation state: in a salt it's usually smaller, and in an alloy it also counts how the atoms share the space.", "Our own script averages the atoms' charges, and gives any maximum of the density on a bond between two like atoms of a non-metal or metalloid to those atoms.", "The remaining notes are on the crystal's structure and ground state.", "r²SCAN can give a metal moments that are too large, or that the real one lacks, and can choose the wrong order."], "caution": "Some of these results are doubtful; see the notes after them.", "structure": {"cell": {"a": 4.559, "b": 6.544, "c": 22.876}, "sites": [["Ba", "2a", 0, 0, 0], ["Ba", "4i", 0, 0, 0.3937], ["Sr", "4i", 0, 0, 0.2041], ["Ag", "2d", 0.5, 0, 0.5]], "relaxed_in": "r²SCAN", "starting_structure": "a calculated one from the Alexandria database"}, "values": {"mean_charges_e": null}, "ground_state": {"method": "r²SCAN", "program": "our DFT code", "energy_above_hull_meV_per_atom": 66, "magnetic_order": "ferromagnetic", "kind_of_order_is_decided_in_this_method": false}, "notes_on_the_results": {"notes": ["A run for this analysis departs from the ground state's: a moment differs by 0.39 μB. So one of the two isn't converged, or they are in different states. For that reason its figures, which follow, don't count as the crystal's values.", "Bader charges, in e, as each element's mean: Ba +0.77, Sr −0.36 and Ag −1.57.", "Where an element's atoms differ, their charges by site are: Ba1 +0.70 and Ba2 +0.80.", "The atoms' regions have mean volumes, in Å³, of: Ba 47.5, Sr 74.6 and Ag 49.5.", "The remaining notes are on the crystal's structure and ground state.", "The magnetic order is undecided, since a rougher run with opposed spins, which are slight within the atomic spheres, ended near or below parallel spins and wasn't followed up."]}, "run_times": {"this_property": ["Our DFT code, r²SCAN single point with Bader charges (6 atoms, 336 k-points, spin-polarised): 41 s on 16 vCPUs (AMD EPYC)."]}}